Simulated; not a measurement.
{"formula": "Li3Mn4PaO12", "space_group": "Im-3", "property": "refractive index and optical absorption", "method": {"name": "r²SCAN+U by independent particles, moved to HSE06's gap, without excitons, local fields, phonons or spin–orbit coupling", "program": "dft", "known_error": "We have no test on magnets, and in our tests on 54 other crystals with direct gaps over 1.2 eV, it missed the refractive index measured below the gap by 3% on average."}, "notes": ["In a magnet one shift for all transitions is crude, and those within an ion's own shell, which colour many such crystals, are missing. If p, d or f levels of Pa form a band edge, spin–orbit coupling mixes them, which can brighten a weak or forbidden transition, though not one that parity forbids. r²SCAN+U misplaces the f levels of Pa, so the transitions from or to them are unreliable.", "Spin–orbit coupling, which is left out, narrows the band gap by an estimated 0.06 eV, and may move the onsets by as much.", "The onsets share the error of HSE06's gap. In our tests on 44 magnetic insulators of 3d metals, HSE06 missed the measured gap, mostly an edge of absorption, by 0.7 eV on average, and was usually too wide.", "Coordinates of k are in the reciprocal axes of the conventional cell.", "The remaining notes are on the crystal's structure and ground state.", "Few compounds of Pa have been made, so a missing competing phase is likelier than usual.", "In our tests on oxides, the gap in r²SCAN with a U missed measured ones by 0.5 eV on average, and was about as often too wide as too narrow.", "r²SCAN+U can choose the wrong magnetic order, or give one to a crystal that really has none."], "caution": "Some of these results are doubtful; see the notes after them.", "structure": {"cell": {"a": 7.215}, "sites": [["Li", "6b", 0, 0.5, 0.5], ["Mn", "8c", 0.25, 0.25, 0.25], ["Pa", "2a", 0, 0, 0], ["O", "24g", 0, 0.1814, 0.2873]], "relaxed_in": "r²SCAN+U (U = 1.7 eV on Mn)", "starting_structure": "a calculated one from the Alexandria database"}, "values": {"refractive_index_at_long_wavelengths": 2.69, "electronic_permittivity": 7.21, "refractive_index_at_589_nm": 3.08, "abbe_number": null, "onset_of_direct_absorption_at_1_per_μm_eV": 2.29, "onset_above_band_gap_eV": 0.11, "onset_of_direct_absorption_at_10_per_μm_eV": 2.42, "direct_absorption_at_589_nm_per_μm": 0, "efficiency_of_an_ideal_solar_cell_0.5_μm_thick_by_direct_absorption_percent": 15.6}, "ground_state": {"method": "r²SCAN+U", "program": "dft", "energy_above_hull_meV_per_atom": 91, "magnetic_order": "ferromagnetic"}, "notes_on_the_results": {"notes": ["Every transition is moved up by 1.00 eV, which makes the least direct gap 2.28 eV, as in HSE06. The band gap in HSE06 is 2.18 eV, and without phonons nothing is absorbed between the two.", "The transition across r²SCAN+U's least direct gap, at a point near k = (0.61, 0, 0), is weak: its Kane energy 2|p|²/m is 0.15 eV, as a mean over polarisations. The first transition at that point whose mean Kane energy is 1 eV or more lies 1.28 eV higher.", "Up to 9 eV, the mean ε₂, smoothed by 0.1 eV, has a peak of 9.3 at 5.8 eV.", "The index rises by 0.2868 from 656 to 486 nm, for an Abbe number of 7.3, which doesn't count, since the crystal absorbs at or near those wavelengths.", "Sunlight (AM1.5G) offers 11.0 mA/cm² above the band gap of 2.18 eV, of which a film 500 nm thick on a mirror, with no reflection at its front, absorbs 9.1 by direct transitions. With only the radiative loss of a perfect absorber with that gap, a film's efficiency would be 15.6%."]}, "run_times": {"this_property": ["HSE06 single point with band energies (20 atoms, 32 k-points, bands at 2 k-points, spin-polarised): 87 s on 16 vCPUs (Intel Xeon).", "r²SCAN+U single point with independent-particle optics, 2 runs (20 atoms, 6×6×6 k-mesh, spin-polarised): 71 s (1 k-point for the optics, 57 empty bands) and 17 min (80 empty bands, k·p interpolation between the k-points) on 4 vCPUs (Intel Xeon).", "Together these used 96 vCPU-minutes."]}}